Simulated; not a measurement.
{"formula": "C12H16Br2CuN4O2", "space_group": "P-1", "property": "band gap and magnetic moments under pressure", "method": {"name": "r²SCAN+rVV10, from cells of slightly less and more volume with the shape and atoms relaxed, at 0 K", "program": "dft", "known_error": "In our tests of r²SCAN on nine mostly stiff crystals without moments, the gap's dE/d ln V was on average 1.0 eV from the measured one and its dE/dP 7 meV per GPa, though a soft crystal's error per GPa can be many times that, and those tests say nothing of a magnet's slopes."}, "notes": ["Its molecules, chains or layers are only weakly bound to one another, so the modulus, and any slope per GPa, is rough.", "The remaining notes are on the crystal's structure and ground state.", "r²SCAN binds monovalent Cu in halides too weakly against divalent Cu and the metal, by 0.3 to 0.5 eV for each Cu atom in our tests against measurement. So it makes the real CuCl, CuBr and CuI unstable, and halides with less Cu too stable.", "Without a U, the gap in r²SCAN+rVV10 of a compound with moments on an open d shell can be several times too narrow.", "r²SCAN+rVV10 can choose the wrong magnetic order, or give one to a crystal that really has none."], "caution": "Some of these results are doubtful; see the notes after them.", "values": {"gap_slope_with_pressure_meV_per_GPa": -67.1, "gap_slope_with_log_volume_eV": 0.83, "least_direct_gap_slope_with_log_volume_eV": 0.74, "log_moment_slope_with_log_volume": null, "hydrostatic_bulk_modulus_GPa": 12.4}, "structure": {"cell": {"a": 3.852, "b": 7.888, "c": 12.355, "alpha": 86.91, "beta": 84.45, "gamma": 85.05}, "sites": [["N", "2i", 0.007, 0.1653, 0.8702], ["N", "2i", 0.0628, 0.6044, 0.3063], ["H", "2i", 0.0805, 0.575, 0.7946], ["H", "2i", 0.0846, 0.6297, 0.5132], ["H", "2i", 0.1235, 1.0178, 0.2293], ["H", "2i", 0.1368, 0.3685, 0.9542], ["H", "2i", 0.2102, 0.8802, 0.6139], ["H", "2i", 0.359, 0.1286, 0.45], ["H", "2i", 0.5088, 0.703, 0.6413], ["H", "2i", 0.5182, 0.615, 0.4501], ["Cu", "1a", 0, 0, 0], ["C", "2i", 0.0316, 0.4425, 0.7886], ["C", "2i", 0.0646, 0.3301, 0.8773], ["C", "2i", 0.0768, 0.8855, 0.2237], ["C", "2i", 0.116, 0.7672, 0.3117], ["C", "2i", 0.309, 0.7021, 0.4866], ["C", "2i", 0.4241, 0.7953, 0.5781], ["O", "2i", 0.2137, 0.8273, 0.4021], ["Br", "2i", 0.4391, 0.806, 0.9044]], "relaxed_in": "r²SCAN+rVV10", "starting_structure": "a measured one from the Crystallography Open Database"}, "ground_state": {"method": "r²SCAN+rVV10", "program": "dft", "energy_above_hull_meV_per_atom": 252, "band_gap_eV": 1.2, "magnetic_order": "antiferromagnetic"}, "notes_on_the_results": {"notes": ["With 2% less and more volume (steps of 0.02 in ln V), and the shape and atoms relaxed, in the same magnetic order, the pressure changes by +0.27 and −0.23 GPa, which is a bulk modulus of 12.4 GPa. Each 1% of volume changes a by 0.51%, b by 0.33% and c by 0.15%, and the angles too.", "The r²SCAN+rVV10 gap changes by −18 meV when squeezed and by +16 meV when stretched, so dE/d ln V is 0.83 eV and dE/dP is −67.1 meV per GPa.", "The least direct gap changes by −16 meV when squeezed and by +14 meV when stretched, so its dE/d ln V is 0.74 eV and its dE/dP is −59.3 meV per GPa.", "The moments are too weak for a slope, at 0.031 μB per atom. From the squeezed cell to the stretched one, the integral of the spin density's size is 0.031, 0.031 and 0.032 μB per atom.", "A slope of under 1 eV in the volume is within the method's error, so even its sign is unsure."]}, "run_times": {"this_property": ["r²SCAN+rVV10 relaxation in a fixed cell, 11 runs (74 atoms, 60 k-points, spin-polarised): from 73 s (1 step) to 4.5 min (7 steps) on 16 vCPUs, summing to 27 min.", "r²SCAN+rVV10 single point with band energies, 3 runs (74 atoms, 60 k-points, bands at 37 k-points, spin-polarised): 50 s to 2.0 min each on 16 vCPUs, summing to 4.7 min.", "Together these used 8.5 vCPU-hours."]}}